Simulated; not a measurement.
{"series": "Zr on Ta's site in different crystals", "what_changes": "the host, in order of its band gap", "about": "These values are gathered from the members' own records, and the series may have further members that aren't given here. A pair of members is compared in the methods that have both. The methods disagree on it if two put it in opposite orders, each by more than any stated margin, and it's otherwise too close to tell if one is within that margin. Signs are counted likewise. A percentage is null where the mean size is within the margin. Agreement between methods doesn't show that they're right.", "quantities": [{"quantity": "the donor level, at which it stops being positive, in eV below the conduction-band bottom", "methods_and_checks": ["Each member is one guest atom in a supercell at one k-point, corrected for the cell's size, and usually by a larger cell in r²SCAN, which in narrow gaps has four. With VASP its structures were searched for in PBEsol and relaxed in r²SCAN, with rVV10 where that is named. The hybrids HSE06 and DD-RSH-CAM, in our DFT code, start mainly from those and from each other's, and r²SCAN's levels are set against HSE06's band edges, so the three aren't independent. Spin–orbit coupling is left out. Where an element has several sites, members may be on different ones. A value that isn't settled is left out, and the members' own records have further doubts. On 104 measured levels r²SCAN was 14% of the gap off on average, which passed our mark. It missed on 3d metals on a site and in Ge. On 105 measured levels HSE06 was 13% of the gap off on average, which passed our mark. It missed on 3d metals on a site, on interstitials and in Ge. On 98 measured levels DD-RSH-CAM was 16% of the gap off on average, which passed our mark. It missed on 3d metals on a site, on interstitials, in Ge, on single acceptors, on interstitial hydrogen and on 3d metals. The tests of the method as it's run here weren't blind: the calculation, and our rules for which values count, were refined after results on those cases had been seen, though nothing was fitted to them. In earlier blind tests against measurement, all three passed our mark on hydrogen and missed it on single donors, and r²SCAN passed it on 3d metals and missed it on single acceptors. A level in the gap is never negative, so the tally of signs says nothing here."], "members": [{"member": "Ta3N5 (Cmcm)", "note": "It is (+3/−1) in each method.", "r²SCAN": 1.61, "HSE06": 1.49, "DD-RSH-CAM": 1.45}, {"member": "Ta2O5 (C2/c)", "note": "It is (+1/−1) in HSE06. It rests on a trapped carrier's orbital in r²SCAN.", "r²SCAN": 3.94, "HSE06": 3.81, "DD-RSH-CAM": 4.09}, {"member": "LiTaO3 (R3c)", "note": "It is (+3/−1) in each method.", "r²SCAN": 4.38, "HSE06": 4.24, "DD-RSH-CAM": 4.57}], "agreement": {"margin": 0.05, "all methods": {"on_each_member's_sign": {"agree": 3, "disagree": 0}, "on_each_pair's_order": {"agree": 3, "disagree": 0}}, "HSE06 against r²SCAN": {"on_each_member's_sign": {"agree": 3, "disagree": 0}, "on_each_pair's_order": {"agree": 3, "disagree": 0}, "mean_difference": -0.13, "mean_absolute_difference_as_percent_of_the_mean_size": 3.9, "mean_absolute_difference_in_changes_between_members_as_percent_of_their_mean_size": 0.7}, "DD-RSH-CAM against r²SCAN": {"on_each_member's_sign": {"agree": 3, "disagree": 0}, "on_each_pair's_order": {"agree": 3, "disagree": 0}, "mean_difference": 0.06, "mean_absolute_difference_as_percent_of_the_mean_size": 5.0, "mean_absolute_difference_in_changes_between_members_as_percent_of_their_mean_size": 12.6}}}, {"quantity": "the acceptor level, at which it turns negative, in eV above the valence-band top", "methods_and_checks": ["Each member is one guest atom in a supercell at one k-point, corrected for the cell's size, and usually by a larger cell in r²SCAN, which in narrow gaps has four. With VASP its structures were searched for in PBEsol and relaxed in r²SCAN, with rVV10 where that is named. The hybrids HSE06 and DD-RSH-CAM, in our DFT code, start mainly from those and from each other's, and r²SCAN's levels are set against HSE06's band edges, so the three aren't independent. Spin–orbit coupling is left out. Where an element has several sites, members may be on different ones. A value that isn't settled is left out, and the members' own records have further doubts. On 104 measured levels r²SCAN was 14% of the gap off on average, which passed our mark. It missed on 3d metals on a site and in Ge. On 105 measured levels HSE06 was 13% of the gap off on average, which passed our mark. It missed on 3d metals on a site, on interstitials and in Ge. On 98 measured levels DD-RSH-CAM was 16% of the gap off on average, which passed our mark. It missed on 3d metals on a site, on interstitials, in Ge, on single acceptors, on interstitial hydrogen and on 3d metals. The tests of the method as it's run here weren't blind: the calculation, and our rules for which values count, were refined after results on those cases had been seen, though nothing was fitted to them. In earlier blind tests against measurement, all three passed our mark on hydrogen and missed it on single donors, and r²SCAN passed it on 3d metals and missed it on single acceptors. A level in the gap is never negative, so the tally of signs says nothing here."], "members": [{"member": "Ta3N5 (Cmcm)", "note": "It is (+3/−1) in each method.", "r²SCAN": 0.66, "HSE06": 0.78, "DD-RSH-CAM": 0.86}, {"member": "Ta2O5 (C2/c)", "note": "It is (+1/−1) in HSE06. It rests on a trapped carrier's orbital in r²SCAN.", "r²SCAN": 0.82, "HSE06": 0.94, "DD-RSH-CAM": 1.67}, {"member": "LiTaO3 (R3c)", "note": "It is (+3/−1) in each method.", "r²SCAN": 1.06, "HSE06": 1.19, "DD-RSH-CAM": 1.97}], "agreement": {"margin": 0.05, "all methods": {"on_each_member's_sign": {"agree": 3, "disagree": 0}, "on_each_pair's_order": {"agree": 3, "disagree": 0}}, "HSE06 against r²SCAN": {"on_each_member's_sign": {"agree": 3, "disagree": 0}, "on_each_pair's_order": {"agree": 3, "disagree": 0}, "mean_difference": 0.123, "mean_absolute_difference_as_percent_of_the_mean_size": 14.6, "mean_absolute_difference_in_changes_between_members_as_percent_of_their_mean_size": 2.5}, "DD-RSH-CAM against r²SCAN": {"on_each_member's_sign": {"agree": 3, "disagree": 0}, "on_each_pair's_order": {"agree": 3, "disagree": 0}, "mean_difference": 0.653, "mean_absolute_difference_as_percent_of_the_mean_size": 77.2, "mean_absolute_difference_in_changes_between_members_as_percent_of_their_mean_size": 177.5}}}, {"quantity": "formation energy from the elements at 0 K, with the Fermi level in mid-gap, in eV", "methods_and_checks": ["The guest comes from its element at 0 K, and any atom that it replaces returns to its own, so no compound limits their chemical potentials. The Fermi level is in the middle of HSE06's gap, and each method has its own lowest charge there. The elements have r²SCAN's structures and magnetic orders in each method, but for weak moments and moves worth under 0.05 eV, and any change that r²SCAN found in a larger supercell is added in each. Unless it's noted otherwise, the r²SCAN and rev-vdW-DF2 values are VASP's, shifted by our DFT code's difference from it on single points in r²SCAN. The HSE06 value comes from the same code and supercells as its levels, with no dispersion forces. The rev-vdW-DF2 value comes from single points in VASP on r²SCAN's structures and spins, at each charge within 0.5 eV of the lowest in r²SCAN. HSE06's and rev-vdW-DF2's formation energies haven't been checked against measurements."], "members": [{"member": "Ta3N5 (Cmcm)", "note": "HSE06's value rests on elemental Ta and Zr, and a hybrid is poorly suited to a metal with partly filled d bands.", "r²SCAN": -0.42, "HSE06": -0.39, "rev-vdW-DF2": -0.49}, {"member": "Ta2O5 (C2/c)", "note": "HSE06's value rests on elemental Ta and Zr, and a hybrid is poorly suited to a metal with partly filled d bands.", "r²SCAN": -0.28, "HSE06": -0.3, "rev-vdW-DF2": -0.28}, {"member": "LiTaO3 (R3c)", "note": "HSE06's value rests on elemental Ta and Zr, and a hybrid is poorly suited to a metal with partly filled d bands.", "r²SCAN": -0.1, "HSE06": -0.11, "rev-vdW-DF2": -0.11}], "agreement": {"margin": 0.1, "all methods": {"on_each_member's_sign": {"agree": 2, "disagree": 0, "too_close_to_tell": 1}, "on_each_pair's_order": {"agree": 2, "disagree": 0, "too_close_to_tell": 1}}, "HSE06 against r²SCAN": {"on_each_member's_sign": {"agree": 2, "disagree": 0, "too_close_to_tell": 1}, "on_each_pair's_order": {"agree": 2, "disagree": 0, "too_close_to_tell": 1}, "mean_difference": 0.0, "mean_absolute_difference_as_percent_of_the_mean_size": 7.5, "mean_absolute_difference_in_changes_between_members_as_percent_of_their_mean_size": 15.6}, "rev-vdW-DF2 against r²SCAN": {"on_each_member's_sign": {"agree": 2, "disagree": 0, "too_close_to_tell": 1}, "on_each_pair's_order": {"agree": 3, "disagree": 0}, "mean_difference": -0.0267, "mean_absolute_difference_as_percent_of_the_mean_size": 10.0, "mean_absolute_difference_in_changes_between_members_as_percent_of_their_mean_size": 21.9}}}]}